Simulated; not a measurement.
{"material": "amorphous SiO₂/largely crystalline HfO₂ with an oxide layer of 75% Ca and 25% Sc", "family": "dipole layers between amorphous silica and largely crystalline hafnia", "design": {"dopant": "Ca", "codopant": "Sc", "share": 25}, "added_cations_1e14_per_cm2": {"Ca": 5.44, "Sc": 1.81}, "method": "Learned potentials made this structure. NEP89 quenched the two films, and PET-MAD relaxed them, and then, with every mass set to 25 u, melted the middle of the stack at 5000 K, held it at 3200 K for 4.5 ps, cooled it to 1400 K in 9 ps and then to 100 K, and relaxed it. r²SCAN at 500 eV (PAW, Γ point, dipole correction) then relaxed it for up to 12 steps, towards 0.12 eV/Å. Atoms tagged 0 stayed where the potentials put them, and those tagged 2 moved as one body. The undoped stacks' and crystalline oxides' values were calculated beforehand in the DFT code, with the same PAW files. A threshold shift is the vacuum step of a blank, which is the same stack with a layer of HfO₂, less this stack's.", "check_against_measurements": "This method missed its check: for six elements, differences between mean shifts were 0.32 V off, where 0.25 was allowed and predicting no change gives 0.44. That supports a large change's direction, and not its size. The other quantities are unchecked. No measured shift was compared for Ca. Measured with Sc alone, in other stacks: −0.05 V for a whole film of its oxide, with fixed charge taken out (Adachi et al., ECS Transactions 11(4), 157, 2007).", "limits": "There is no silicon channel, gate metal or fixed charge, and the layer was put at the interface by hand. The potentials have no explicit long-range electrostatics. PET-MAD's energies favour large dipoles more than r²SCAN's do, so it probably exaggerates differences between layers. The slab's free faces can set its gap. The melt's height is fixed by an assumed volume for each oxide, which the added thickness mostly repeats.", "note": "This is one small glass. Its step scatters from glass to glass by 0.6 to 1.2 V, depending on the layer, so only the mean of many is a prediction. A state's shares are as the DFT code divides it among the atoms, and another division would give other shares.", "zero_of_the_shifts": "The blank only adds HfO₂ to HfO₂, which should shift nothing, yet its vacuum step lies 0.26 ± 0.05 V from that of the stack with no layer, for an unknown cause. So the zero of these shifts is unsure by about that much, and those from the blank were mostly more negative than the measured ones.", "threshold_shift_of_all_cells_V": {"mean": -0.64, "standard_error": 0.078, "cells": 128, "mean_from_the_stack_with_no_layer": -0.376}, "r2SCAN": {"vacuum_step_hafnia_less_silica_eV": -0.244, "slab_gap_eV": 3.976, "highest_filled_state_shares": {"O": 0.94, "Si": 0.01, "Hf": 0.03, "Sc": 0.0, "Ca": 0.01}, "lowest_empty_state_shares": {"O": 0.68, "Si": 0.27, "Hf": 0.0, "Sc": 0.0, "Ca": 0.05}, "threshold_shift_V": -1.178, "largest_force_left_eV_per_angstrom": 0.108, "dopants": {"Ca": {"effective_coordination_number": 4.64, "oxygen_bond_angstrom": 2.348, "share_of_its_oxygens_on_Si": 0.6, "share_of_its_oxygens_on_Hf": 0.55}, "Sc": {"effective_coordination_number": 4.22, "oxygen_bond_angstrom": 2.072, "share_of_its_oxygens_on_Si": 0.62, "share_of_its_oxygens_on_Hf": 0.5}}, "Si_O_Si_bridges": 40, "oxygens_on_one_Si": 16, "O_O_bonds": 0}, "structure_from_the_learned_potentials": {"cell_angstrom": [10.5, 10.5, 29.0], "elements": "O O Si O O O O O O Si Si O Si Si Si O O O Si O O O Si O O O Si Si O O Si O O O Si O Si O O Si O O O O O Si O Si O Si Si O O Si Si Si O O O O O Si O O O O Si Si O O O O Hf Hf O Hf O O Hf O Hf O O Hf Hf O Hf O Hf O O O O O O Hf O O O O O Hf O Hf O O Hf Hf O O Hf O O O O O O O O O Hf O O O O Hf O O Hf Hf Hf O O Hf O Hf Hf O O O O O Hf O O Sc O Sc O Ca O Ca O Ca O O O O Ca Ca Ca", "tags": "10000100011111010100010000011110100100011101110110011100100100010010101011121212111122212122221111112211112121212221212212112212111122222222112211111111111111111", "positions_angstrom": [[5.043, 4.736, 10.225], [2.27, 1.735, 8.545], [4.449, 5.534, 6.348], [8.019, 7.15, 5.355], [8.524, 3.012, 6.58], [10.321, 5.135, 10.63], [5.318, 6.712, 5.607], [0.569, 9.319, 8.795], [6.514, 10.289, 7.845], [2.09, 1.805, 10.186], [4.023, 5.943, 10.73], [5.655, 9.098, 9.803], [2.356, 10.148, 12.149], [0.472, 7.629, 12.312], [6.81, 8.898, 8.663], [6.34, 2.574, 11.572], [5.598, 1.404, 5.982], [8.304, 9.041, 9.291], [6.651, 0.181, 6.247], [6.735, 7.722, 7.553], [9.37, 0.597, 7.999], [3.623, 9.337, 11.429], [8.494, 4.187, 7.692], [1.124, 5.967, 8.471], [9.398, 8.479, 7.046], [2.342, 7.92, 7.324], [1.857, 1.486, 6.958], [10.006, 3.585, 10.302], [3.5, 2.2, 10.829], [4.618, 6.493, 12.111], [7.016, 3.108, 15.005], [7.057, 4.287, 8.393], [7.706, 4.82, 12.561], [2.818, 5.676, 6.254], [5.484, 4.293, 8.737], [0.81, 0.538, 14.938], [4.62, 2.615, 6.48], [8.17, 0.663, 5.81], [8.886, 5.684, 7.276], [4.589, 6.539, 13.777], [1.283, 6.397, 12.926], [10.266, 5.741, 15.314], [1.88, 10.378, 6.726], [3.884, 7.258, 9.737], [0.909, 2.847, 10.451], [1.094, 5.989, 10.115], [4.791, 5.529, 7.943], [1.351, 1.974, 15.414], [6.12, 6.714, 14.357], [1.972, 9.331, 7.959], [1.638, 6.504, 7.004], [8.911, 2.906, 11.246], [3.055, 0.482, 13.309], [7.644, 3.216, 12.262], [9.27, 1.555, 6.676], [6.573, 7.714, 5.933], [0.761, 7.473, 10.69], [0.367, 1.914, 6.399], [4.869, 4.063, 5.748], [5.451, 3.137, 14.681], [4.868, 2.918, 8.082], [9.285, 6.987, 6.394], [3.149, 9.836, 8.951], [7.814, 4.538, 15.306], [9.59, 3.572, 8.72], [6.321, 9.27, 5.461], [4.023, 8.831, 9.974], [9.541, 9.507, 8.302], [1.595, 0.449, 10.954], [3.066, 2.214, 6.16], [2.511, 5.355, 10.647], [0.346, 6.641, 6.002], [5.098, 4.509, 19.452], [8.349, 4.841, 19.474], [10.11, 5.7, 20.091], [3.13, 0.633, 22.108], [0.543, 5.248, 17.693], [8.38, 9.724, 21.629], [4.965, 9.424, 19.349], [6.629, 7.32, 23.642], [10.343, 1.543, 18.33], [10.216, 0.355, 20.025], [8.708, 8.059, 16.112], [6.577, 1.68, 18.203], [10.13, 5.88, 22.119], [3.126, 4.506, 23.593], [8.383, 3.216, 23.215], [3.717, 5.19, 14.132], [4.881, 8.467, 23.213], [6.792, 8.526, 19.044], [1.381, 6.996, 21.827], [4.879, 1.751, 21.822], [4.88, 6.999, 21.824], [3.128, 9.757, 23.576], [6.59, 0.463, 19.973], [8.356, 9.651, 19.513], [1.869, 3.225, 14.543], [1.401, 0.125, 18.001], [5.09, 5.641, 17.869], [1.018, 7.984, 15.583], [10.128, 7.319, 23.642], [3.13, 5.88, 22.119], [1.648, 2.642, 18.936], [1.132, 4.533, 19.389], [7.212, 2.33, 16.437], [8.52, 5.772, 17.717], [6.629, 5.883, 22.116], [3.137, 1.421, 18.25], [10.134, 2.066, 23.635], [4.972, 0.427, 17.921], [8.38, 8.47, 23.214], [4.584, 8.362, 17.546], [8.385, 4.475, 21.636], [1.384, 1.75, 21.817], [1.376, 9.722, 21.629], [9.646, 3.315, 18.962], [6.632, 9.762, 23.585], [3.176, 0.32, 19.952], [4.886, 9.723, 21.63], [10.135, 4.508, 23.593], [1.396, 9.248, 19.479], [3.13, 2.063, 23.642], [6.626, 5.762, 20.058], [1.513, 7.722, 18.152], [4.876, 4.472, 21.636], [4.88, 3.216, 23.217], [8.447, 0.674, 18.122], [6.631, 4.509, 23.587], [3.385, 6.904, 18.11], [1.864, 6.248, 14.805], [10.235, 7.205, 17.098], [3.073, 5.373, 19.718], [8.379, 6.999, 21.825], [10.132, 0.631, 22.109], [6.63, 2.069, 23.638], [1.38, 8.466, 23.213], [6.63, 0.634, 22.11], [3.133, 7.316, 23.645], [10.13, 9.76, 23.584], [8.382, 1.75, 21.822], [3.284, 8.29, 19.782], [6.864, 3.356, 19.258], [1.383, 3.215, 23.215], [1.38, 4.471, 21.634], [4.517, 2.932, 18.3], [8.112, 6.11, 13.928], [3.526, 7.65, 14.365], [9.577, 4.335, 16.466], [0.123, 2.485, 16.473], [3.76, 2.805, 13.106], [1.218, 9.079, 12.726], [6.666, 7.241, 16.97], [2.77, 5.827, 16.57], [3.932, 3.967, 16.089], [9.476, 7.681, 12.953], [7.856, 2.464, 13.734], [2.766, 1.654, 16.29], [9.854, 8.51, 18.875], [5.384, 1.329, 10.182], [9.878, 9.34, 14.59], [2.695, 9.651, 15.194]]}, "structure_after_r2SCAN": {"cell_angstrom": [10.5, 10.5, 29.0], "elements": "O O Si O O O O O O Si Si O Si Si Si O O O Si O O O Si O O O Si Si O O Si O O O Si O Si O O Si O O O O O Si O Si O Si Si O O Si Si Si O O O O O Si O O O O Si Si O O O O Hf Hf O Hf O O Hf O Hf O O Hf Hf O Hf O Hf O O O O O O Hf O O O O O Hf O Hf O O Hf Hf O O Hf O O O O O O O O O Hf O O O O Hf O O Hf Hf Hf O O Hf O Hf Hf O O O O O Hf O O Sc O Sc O Ca O Ca O Ca O O O O Ca Ca Ca", "tags": "10000100011111010100010000011110100100011101110110011100100100010010101011121212111122212122221111112211112121212221212212112212111122222222112211111111111111111", "positions_angstrom": [[5.051, 4.718, 10.222], [2.27, 1.735, 8.545], [4.449, 5.534, 6.348], [8.019, 7.15, 5.355], [8.524, 3.012, 6.58], [10.337, 5.091, 10.635], [5.318, 6.712, 5.607], [0.569, 9.319, 8.795], [6.514, 10.289, 7.845], [2.106, 1.767, 10.189], [4.033, 5.929, 10.71], [5.646, 9.091, 9.791], [2.34, 10.088, 12.147], [0.499, 7.545, 12.309], [6.81, 8.898, 8.663], [6.38, 2.477, 11.453], [5.598, 1.404, 5.982], [8.303, 9.048, 9.288], [6.651, 0.181, 6.247], [6.735, 7.722, 7.553], [9.37, 0.597, 7.999], [3.587, 9.264, 11.417], [8.494, 4.187, 7.692], [1.124, 5.967, 8.471], [9.398, 8.479, 7.046], [2.342, 7.92, 7.324], [1.857, 1.486, 6.958], [10.034, 3.544, 10.291], [3.532, 2.126, 10.803], [4.667, 6.485, 12.067], [7.112, 2.872, 14.931], [7.057, 4.287, 8.393], [7.742, 4.665, 12.515], [2.818, 5.676, 6.254], [5.484, 4.293, 8.737], [0.852, 0.35, 14.879], [4.62, 2.615, 6.48], [8.17, 0.663, 5.81], [8.886, 5.684, 7.276], [4.672, 6.399, 13.732], [1.368, 6.324, 12.858], [10.386, 5.528, 15.255], [1.88, 10.378, 6.726], [3.89, 7.234, 9.7], [0.951, 2.836, 10.431], [1.1, 5.956, 10.114], [4.791, 5.529, 7.943], [1.452, 1.771, 15.335], [6.206, 6.505, 14.308], [1.972, 9.331, 7.959], [1.638, 6.504, 7.004], [8.965, 2.791, 11.198], [3.072, 0.397, 13.298], [7.678, 3.072, 12.188], [9.27, 1.555, 6.676], [6.573, 7.714, 5.933], [0.746, 7.438, 10.675], [0.367, 1.914, 6.399], [4.869, 4.063, 5.748], [5.551, 2.982, 14.609], [4.868, 2.918, 8.082], [9.285, 6.987, 6.394], [3.149, 9.836, 8.951], [7.949, 4.276, 15.256], [9.59, 3.572, 8.72], [6.321, 9.27, 5.461], [4.013, 8.803, 9.965], [9.541, 9.507, 8.302], [1.591, 0.417, 10.954], [3.066, 2.214, 6.16], [2.53, 5.331, 10.614], [0.346, 6.641, 6.002], [5.242, 4.19, 19.368], [8.492, 4.527, 19.408], [10.247, 5.396, 20.016], [3.272, 0.308, 22.028], [0.722, 4.987, 17.636], [8.521, 9.4, 21.549], [5.103, 9.12, 19.288], [6.77, 6.995, 23.562], [10.491, 1.261, 18.248], [10.37, 0.068, 19.936], [8.817, 7.826, 16.141], [6.693, 1.37, 18.094], [10.271, 5.556, 22.039], [3.267, 4.181, 23.512], [8.524, 2.891, 23.135], [3.803, 5.029, 14.015], [5.022, 8.142, 23.133], [6.948, 8.23, 19.02], [1.522, 6.672, 21.746], [5.02, 1.426, 21.742], [5.022, 6.674, 21.744], [3.269, 9.432, 23.496], [6.724, 0.171, 19.883], [8.503, 9.375, 19.437], [1.945, 3.046, 14.486], [1.54, -0.163, 17.886], [5.191, 5.302, 17.772], [1.086, 7.794, 15.525], [10.27, 6.994, 23.562], [3.271, 5.555, 22.039], [1.801, 2.335, 18.864], [1.26, 4.218, 19.325], [7.294, 1.994, 16.3], [8.688, 5.483, 17.662], [6.77, 5.558, 22.036], [3.274, 1.121, 18.143], [10.275, 1.741, 23.555], [5.092, 0.106, 17.828], [8.521, 8.145, 23.134], [4.762, 8.028, 17.531], [8.526, 4.15, 21.556], [1.525, 1.425, 21.737], [1.517, 9.397, 21.548], [9.807, 3.033, 18.883], [6.774, 9.437, 23.505], [3.297, 0.011, 19.856], [5.027, 9.398, 21.55], [10.276, 4.184, 23.513], [1.556, 8.988, 19.407], [3.271, 1.738, 23.562], [6.758, 5.444, 19.967], [1.672, 7.503, 18.052], [5.017, 4.148, 21.556], [5.021, 2.891, 23.137], [8.592, 0.401, 18.036], [6.772, 4.184, 23.507], [3.505, 6.613, 18.066], [1.946, 6.075, 14.74], [10.368, 6.962, 17.076], [3.21, 5.064, 19.639], [8.52, 6.674, 21.744], [10.273, 0.306, 22.029], [6.771, 1.744, 23.558], [1.522, 8.141, 23.133], [6.771, 0.309, 22.03], [3.274, 6.992, 23.565], [10.271, 9.435, 23.504], [8.523, 1.425, 21.742], [3.425, 7.982, 19.736], [7.012, 3.052, 19.128], [1.524, 2.89, 23.135], [1.522, 4.146, 21.554], [4.666, 2.612, 18.216], [8.19, 5.904, 13.915], [3.62, 7.495, 14.351], [9.738, 4.098, 16.402], [0.255, 2.26, 16.428], [3.833, 2.691, 13.068], [1.214, 9.006, 12.714], [6.806, 6.932, 17.005], [2.883, 5.628, 16.463], [4.057, 3.789, 16.047], [9.514, 7.527, 12.966], [7.897, 2.257, 13.615], [2.869, 1.424, 16.194], [10.003, 8.212, 18.849], [5.379, 1.251, 10.085], [9.893, 9.161, 14.633], [2.735, 9.475, 15.167]]}, "run_times": ["melt and quench of 2 cells with the learned potential PET-MAD, 64 runs (161 atoms): 2,062 to 7,058 s each on 4 vCPUs (AMD EPYC, Intel Xeon).", "r²SCAN relaxation, 128 runs (161 atoms): 92 to 856 s each on 16 vCPUs (AMD EPYC, Intel Xeon).", "HSE06 single point, 4 runs (161 atoms): 427 to 442 s each on 16 vCPUs (AMD EPYC)."]}